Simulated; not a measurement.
{"formula": "CrVSe3", "space_group": "P2_1/m", "property": "orbital make-up of the electronic states", "method": {"name": "r²SCAN, with Löwdin's projections of the states", "program": "our DFT code", "known_error": "In our tests on 61 crystals, our DFT code and VASP agreed within 0.05 eV on a centre and 1 point on a share nine times in ten, but another choice of orbitals often changes a share by 10 to 60% of itself, and typically moves a centre by 0.1 eV, or by 0.3 for an early metal's d and 0.7 for a metal's p."}, "notes": ["Our DFT code projects the states on free atoms' orbitals, made orthogonal by Löwdin's method, and our own script averages over energy, so counts and shares are approximate.", "A shell's centre is the mean energy of the middle 80% of its filled states, over all its element's atoms, and its marks are the means around their 10% and 90% points. Its count includes its share of the bonds, so a formally empty shell has one too.", "Energies are from the valence-band top, and states are counted down to −17 eV. A shell may have gaps between its marks, so its centre is a mean and needn't be a level. Weight in a distant band can pull a mark far out, and the centre too.", "The shares of the highest filled and the lowest empty state are means over any states that are degenerate with them. Those within 0.3 eV can differ, since a flatter band nearby can outweigh that state.", "The rest of the states lies in shells that aren't named, such as most elements' outer s, or in no orbital, as between the atoms. Most metals' empty p shells aren't projected on, so their neighbours' counts and shares take in part of that weight.", "These states are calculated without spin–orbit coupling, which would split Se 4p.", "The remaining notes are on the crystal's structure and ground state.", "r²SCAN can choose the wrong magnetic order, or give one to a crystal that really has none."], "caution": "The crystal's structure or ground state is in some doubt; see the notes after the results.", "structure": {"cell": {"a": 6.422, "b": 3.653, "c": 8.931, "beta": 104.84}, "sites": [["Cr", "2e", 0.2342, 0.25, 0.4903], ["V", "2e", 0.3846, 0.25, 0.8588], ["Se", "2e", 0.5325, 0.25, 0.3399], ["Se", "2e", 0.7563, 0.25, 1.0027], ["Se", "2e", 0.9845, 0.25, 0.6647]], "relaxed_in": "r²SCAN", "starting_structure": "a calculated one from the Alexandria database"}, "values": {"filled_shells": {"Cr 3d": {"electrons_per_atom": 4.8, "centre_eV": -2.58, "lower_mark_eV": -5.2, "upper_mark_eV": -1.3}, "V 3d": {"electrons_per_atom": 3.7, "centre_eV": -1.85, "lower_mark_eV": -4.7, "upper_mark_eV": -0.4}, "Se 4p": {"electrons_per_atom": 4.6, "centre_eV": -3.28, "lower_mark_eV": -5.3, "upper_mark_eV": -1.4}}, "shares_within_0.3_eV_of_the_valence_band_top_percent": {"V 3d": 67, "Se 4p": 27, "Cr 3d": 3, "the rest": 3}, "shares_within_0.3_eV_of_the_conduction_band_bottom_percent": {"V 3d": 54, "Se 4p": 22, "Cr 3d": 20, "the rest": 4}, "shares_of_the_highest_filled_state_percent": {"V 3d": 47, "Se 4p": 47, "Cr 3d": 4, "the rest": 2}, "shares_of_the_lowest_empty_state_percent": {"V 3d": 48, "Cr 3d": 30, "Se 4p": 18, "the rest": 4}}, "ground_state": {"method": "r²SCAN", "program": "our DFT code", "energy_above_hull_meV_per_atom": 17, "magnetic_order": "antiferromagnetic"}, "notes_on_the_results": {"notes": ["The remaining notes are on the crystal's structure and ground state.", "Without a U, the gap in r²SCAN of a compound with moments on an open d shell can be several times too narrow."]}, "run_times": {"this_property": ["Our DFT code, r²SCAN single point with density of states (20 atoms, 96 k-points, 450-point k-mesh for the density of states, spin-polarised): 2.2 min on 16 vCPUs (AMD EPYC)."]}}